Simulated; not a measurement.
{"formula": "Ru2Rh", "space_group": "Cmcm", "property": "plasma frequency and Fermi velocity", "method": {"name": "r²SCAN", "program": "The DFT code and BoltzTraP2 26.3.1", "known_error": "In our tests on 28 metals, its plasma frequencies missed the measured ones by 13% in the median and were mostly too high, most of all in the magnets Fe and FeSn, at 1.7 and 2.6 times the measured."}, "notes": ["BoltzTraP2 interpolated the bands from 2937 irreducible k-points. The sums over the Fermi surface are at 300 K, without spin–orbit coupling. The plasma frequency is Drude's, unscreened. All electrons are taken to have one mean free path λ, which isn't calculated. Correlations that make electrons heavier are left out."], "structure": {"cell": {"a": 2.702, "b": 14.081, "c": 4.277}, "sites": [["Ru", "4c", 0, 0.1141, 0.25], ["Ru", "4c", 0, 0.776, 0.25], ["Rh", "4c", 0, 0.4442, 0.25]], "relaxed_in": "r²SCAN", "starting_structure": "a calculated one from the Alexandria database"}, "values": {"plasma_frequency_eV": 6.62, "rms_fermi_velocity_1e5_m_per_s": 5.2, "resistivity_times_mean_free_path_1e-16_ohm_m2": 6.37, "lowest_plasma_frequency_eV": 4.67, "highest_plasma_frequency_eV": 7.46, "resistivity_times_mean_free_path_along_best_axis_1e-16_ohm_m2": 5.01, "resistivity_times_mean_free_path_along_worst_axis_1e-16_ohm_m2": 13.1}, "ground_state": {"method": "r²SCAN", "program": "dft", "energy_above_hull_meV_per_atom": 7, "magnetic_order": "none"}, "notes_on_the_results": {"notes": ["The plasma frequency is 7.46 eV along a, 7.34 along c and 4.67 along b, with a root mean square of 6.62. On their own k-mesh, these sums have 0.84 states per eV and atom at the Fermi level.", "The resistivity times λ is 5.01 × 10⁻¹⁶ Ω m² along c, 5.13 along a and 13.1 along b, with a harmonic mean of 6.37.", "The remaining notes are on the crystal's structure and ground state.", "The crystal lies 7 meV per atom above another structure of this formula, one from Alexandria in space group Cmcm too but with its atoms arranged differently."]}, "run_times": {"this_property": ["r²SCAN single point with band energies, 4 runs (6 atoms, 560 k-points): from 9 s (bands at 170 k-points) to 23 s (bands at 320 k-points) on 4 vCPUs (AMD EPYC), summing to 58 s.", "r²SCAN single point with band energies, 5 runs (6 atoms, 560 k-points): from 7 s (bands at 399 k-points) to 11 s (bands at 979 k-points) on 16 vCPUs (AMD EPYC), summing to 48 s.", "BoltzTraP2, band interpolation and Boltzmann transport, 4 runs (6 atoms, 10 bands): from 9 s (170 irreducible k-points) to 72 s (2,937 irreducible k-points) on 4 vCPUs (AMD EPYC), summing to 1.8 min.", "Together these used 24 vCPU-minutes."]}}